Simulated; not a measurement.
{"formula": "Y3Au2In2", "space_group": "Cmmm", "property": "electric field gradients and quadrupole couplings", "method": {"name": "r²SCAN", "program": "dft", "known_error": "These runs use the DFT code's usual PAW data, as the ground state did."}, "notes": ["The gradients are for atoms at rest. Vzz is the tensor's principal value of largest size. A coupling is the size of eQVzz/h, for the isotope's tabulated quadrupole moment Q (Stone, IAEA, INDC(NDS)-0833, 2021). A site's number counts its element's sites in the structure's order.", "Spin–orbit coupling is left out, which can move the gradients at and beside Au and In. In our tests it moved some heavy elements' by next to nothing, and Bi's in Bi₂Se₃ by over half.", "The gradients are those of the magnetic state, whose order, uneven filling of the orbitals or slight distortion can give a site a gradient or an asymmetry that the structure's symmetry forbids. Where it makes a site's atoms differ, the largest is given. An NQR line leaves out the hyperfine field of that order, which would split it.", "The remaining notes are on the crystal's structure and ground state.", "r²SCAN can give a metal moments that are too large, or that the real one lacks, and can choose the wrong order."], "caution": "Some of these results are doubtful; see the notes after them.", "structure": {"cell": {"a": 4.415, "b": 21.985, "c": 3.516}, "sites": [["Y", "2a", 0, 0, 0], ["Y", "4i", 0, 0.165, 0], ["Au", "4j", 0, 0.2885, 0.5], ["In", "4j", 0, 0.42, 0.5]], "relaxed_in": "r²SCAN", "starting_structure": "a calculated one from the Alexandria database"}, "values": {"sites": {"Y1": {"Vzz_1e21_V_per_m2": 1.78, "asymmetry": 0.36}, "Y2": {"Vzz_1e21_V_per_m2": 1.52, "asymmetry": 0.33}, "Au": {"Vzz_1e21_V_per_m2": 37.6, "asymmetry": 0.26, "Vzz_axis": "along c", "isotope": "197Au", "quadrupole_coupling_size_MHz": 498, "highest_NQR_line_MHz": 252}, "In": {"Vzz_1e21_V_per_m2": -7.91, "asymmetry": 0.83, "isotope": "115In", "quadrupole_coupling_size_MHz": 148, "highest_NQR_line_MHz": 23.2}}}, "ground_state": {"method": "r²SCAN", "program": "dft", "energy_above_hull_meV_per_atom": 61, "magnetic_order": "antiferromagnetic"}, "notes_on_the_results": {"notes": ["By Löwdin's projections in the DFT code, Au's d orbitals hold 9.59 electrons, and dxy + dx²−y² − (dxz + dyz)/2 − dz² is −0.03, with z along the axis of Vzz. These counts move charge from anions to cations, so they compare only between sites with like neighbours, and to about 0.03 electron. A positive imbalance makes Vzz more positive, but uneven p orbitals, which aren't counted, often outweigh it.", "The gradient at Au is less sure than the known error says. Those of linear gold(I) were 11 to 38% too small, and those of square-planar gold(III) up to 1.9 mm/s off, most of all where the measured one is near zero.", "At Y1, Y2 and In, a coarser mesh of k-points may change the gradient by up to a quarter, or by 0.04 × 10²¹ V/m² where it is small.", "Where the asymmetry is near 1, Vzz's sign and axis say little."]}, "run_times": {"this_property": ["r²SCAN single point with electric field gradients (14 atoms, 520 k-points, spin-polarised): 2.5 min on 16 vCPUs (Intel Xeon).", "r²SCAN single point with electric field gradients on a coarser k-mesh as a check (14 atoms, 270 k-points, spin-polarised): 52 s on 16 vCPUs (Intel Xeon).", "r²SCAN single point (14 atoms, 280 k-points, spin-polarised): 72 s on 16 vCPUs (AMD EPYC).", "Together these used 73 vCPU-minutes."]}}